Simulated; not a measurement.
{"subject": "A step of wet etching: the Si–O bond of Si(CH₂Cl)(OH)₂–OSiH₃, attacked in water by HF₂⁻, with 3 further water molecules", "context": "The cluster is a free molecule that stands for one site of a low-k film or a silane's monolayer, with no lattice to hold it. The etchant is met in buffered and dilute HF. Clusters and etchants are crossed systematically, so this needn't be a workable etch, and one step's rate isn't a film's etch rate.", "cluster_smiles": "O[Si:1](O)(CCl)[O:2][SiH3]", "etchant_smiles": "[F-:3].F", "numbered_atoms": "1 is the centre, 2 leaves it, and 3 or an atom like it attacks. Protons on N, O, S and halogens are free to move, so the names are of the starting forms.", "total_charge": -1, "method": {"search": "A learned potential (OrbMol-v2), with a correction for the solvent that we fitted to DFT, searched at random for the complexes, intermediates and saddles, with protons passing directly or by way of the other molecules. It kept only paths on which the named etchant breaks the named bond, though a water may bind the centre too, and which leave the cluster's other bonds whole. So an attack by another of the molecules, on another bond or on a capping group may be faster. Most of that search ran on a quicker network that we taught to copy the potential, which then refined the lowest. All structures are closed shells, so no path by way of radicals, or of the solid's own electrons and holes, was searched.", "structures_and_vibrations": "B3LYP-D4 in PySCF, in a C-PCM continuum of water with SMD's radii (but at least 2 Å for metals), then converged the lowest candidates, followed each saddle downhill to both its ends by relaxations in short steps, and gave the vibrations, by differences of its forces. Its basis is def2-SVP on H to F, and def2-TZVP on heavier atoms without the main groups' f functions, with diffuse functions on N, chalcogens and halogens. Every structure, vibration and energy here is from DFT or beyond. ", "energies": "Final energies are single points by PySCF, in the def2-TZVPD basis with density fitting, in SMD's continuum of water at 25 °C, with SMD18's radii for Br and I and at least 2 Å for each metal. Elements past Kr have def2's scalar-relativistic core potentials, and there is no other relativity, no spin–orbit coupling and no counterpoise correction. The second continuum is C-PCM, with 1.2 times the van der Waals radii (1.32 Å for H, and at least 2.4 Å for metals) and no surface tensions. The values in a vacuum are on the same structures. There most ions with two or more negative charges don't bind their last electrons, which only the basis holds in. CCSD(T) is a composite estimate of its basis limit in a vacuum, with ωB97M-V's solvation energy added: Hartree–Fock in quadruple zeta, MP2's correlation extrapolated from triple and quadruple zeta (both by PySCF), and Psi4's DLPNO-CCSD(T) less its local MP2 in triple zeta, with its normal cut-offs, but for a tight one on pairs and looser ones on triples. The bases are jun-cc-pV(n+d)Z for H, B to F and Al to Cl, cc-pwCVnZ for the d block, and aug-cc-pwCVnZ less its highest diffuse shell for the heavier p block, with core potentials from Cu on. The d block's outer cores and the heavier p block's d shells are correlated, and other cores are frozen. On 14 small reactions of ours, the local approximation was 0.014 eV (0.6% of their mean size) from canonical CCSD(T) on average, and at most 0.04 eV (3%), and bound every complex a little too weakly.", "charges_and_bond_orders": "Charges, Wiberg's bond orders (both in intrinsic atomic orbitals) and frontier levels are ωB97M-V's in SMD. Atoms are numbered by their lines in that point's own structure, and angles are in degrees.", "free_energies": "A free energy adds to each method's energy the zero-point and thermal terms of a rigid rotor and harmonic oscillator, with Grimme's free-rotor entropy for soft modes, at 1 mol/L. Each state is the lowest arrangement that was found for it, with no symmetry number or entropy of conformers, so values are for one bond. Changes of conformer and of hydrogen bonds, the moves of protons away from an intermediate's centre or within the reactants' and products' complexes, and a metal's uptake of water are all taken to be fast.", "barriers_and_rates": "The barrier is the largest rise in free energy along the path, from the separate reactants, their complex, or any intermediate that is reached before that rise's top. B3LYP-D4, with estimated thermal terms, judges which minima off the path are so reached. But where such a minimum seemed deep enough to raise the barrier, and its way in lay within about 30 kJ/mol of that top, ωB97M-V at 25 °C settles it for all methods. Every method's barrier is along the path that is lowest by ωB97M-V, which needn't be its own lowest. Rates are Eyring's, with no tunnelling or recrossing. The continuum is that of pure water at 25 °C at every temperature, which is a rough stand-in for a hot or concentrated bath, and its own entropy is counted in the energy. Bringing molecules together costs a gas's entropy here, so a barrier from the separate reactants probably grows too fast with temperature, by roughly 15 kJ/mol in 100 K, and these rates give no reliable activation energy."}, "known_errors": "These calculations missed their check against measurements, in every method. On 31 measured rates of molecules in water, ωB97M-V's barriers are 13 kJ/mol (17%) off on average, which is over a hundredfold in rate. It orders 49 of 53 clearly different pairs of molecules' rates rightly, but its differences are about as far off as the measured ones are large. Against 19 etch rates of Si, Ge and their compounds, each taken as one site's barrier, it's 27 kJ/mol (30%) off, and orders only 16 of 21 clear pairs rightly, so it doesn't predict selectivities. Its 22 activation energies are 30 kJ/mol (51%) too low on average. No molecule tested an oxidation, fluoride's attack on Si, or any bond of Si or Ge but Si–O, and nothing tested HfO₂, ZrO₂, a low-k film or any III–V compound but AlN. For Si–O bonds, ωB97M-V's barriers are 13 kJ/mol (19%) too high on average for four methylsiloxanes with H₃O⁺ and OH⁻, but 30 (30%) too low against six etch rates of silica. In our own tests, three new searches in place of the one, with an earlier and less thorough way of following them up, moved 102 barriers by 4 kJ/mol (6%) on average, 13 of them by over 10, and by at most 26. Converging and vibrating the structures again in a triple-zeta basis on every atom moved 21 smaller cases' barriers by 1.2 kJ/mol (1.4%) on average, and by at most 4. The forces leave out the grid's response. Adding it, on a finer grid, moved 34 structures' free energies by 0.3 kJ/mol on average (0.4% of a typical barrier), and by at most 3.", "separate_reactants": {"about": "The zero of every level is the cluster alone at 1 mol/L, and the etchant together with its waters at 1 mol/L, each in the continuum. The etchant's waters are arranged as in a further search, for forms with fewer hydrogen bonds, whose softer vibrations lower the free energy. ", "cluster": {"centre": "Si2", "centre's_charge": 1.87, "centre's_neighbours": [{"atoms": "Si2–O6", "group": "O(Si), which leaves", "length_ang": 1.624, "bond_order": 0.73, "charge": -1.02, "hydrogen_bonds_accepted": 0}, {"atoms": "Si2–O1", "group": "OH", "length_ang": 1.636, "bond_order": 0.76, "charge": -0.91, "hydrogen_bonds_accepted": 0, "angle_from_the_leaving_atom": 111}, {"atoms": "Si2–O3", "group": "OH", "length_ang": 1.636, "bond_order": 0.76, "charge": -0.91, "hydrogen_bonds_accepted": 0, "angle_from_the_leaving_atom": 111}, {"atoms": "Si2–C4", "group": "CH₂(Cl)", "length_ang": 1.87, "bond_order": 0.73, "charge": -0.72, "angle_from_the_leaving_atom": 109}], "highest_filled_eV": -10.372, "lowest_empty_eV": 0.676}, "etchant_with_its_waters": {"molecules": "HF₂⁻ + 3 H₂O", "highest_filled_eV": -11.33, "imaginary_modes_counted_as_real_per_cm": ["52i"]}}, "mechanism": "associative: the centre takes a new group, and the bond breaks afterwards", "lowest_path_found": [{"point": "the reactants' complex", "molecules": "Si₂CH₇O₃Cl + HF₂⁻ + 3 H₂O", "free_energy_at_25_C_kJ_per_mol": {"ωB97M-V": 23.0, "PBE0-D3(BJ)": 15.6, "r²SCAN-D4": 11.9, "LC-ωPBE-D3(BJ)": 25.0, "ωB97M-V in C-PCM": 13.7}, "energy_without_thermal_terms_by_ωB97M-V_kJ_per_mol": -53.4, "centre": "Si2", "centre's_charge": 1.83, "centre's_neighbours": [{"atoms": "Si2–O6", "group": "O(Si), which leaves", "length_ang": 1.631, "bond_order": 0.72, "charge": -1.02, "hydrogen_bonds_accepted": 0}, {"atoms": "Si2–O1", "group": "OH", "length_ang": 1.64, "bond_order": 0.75, "charge": -0.91, "hydrogen_bonds_accepted": 1, "angle_from_the_leaving_atom": 106}, {"atoms": "Si2–O3", "group": "OH", "length_ang": 1.624, "bond_order": 0.81, "charge": -0.94, "hydrogen_bonds_accepted": 0, "angle_from_the_leaving_atom": 112}, {"atoms": "Si2–C4", "group": "CH₂(Cl)", "length_ang": 1.872, "bond_order": 0.74, "charge": -0.7, "angle_from_the_leaving_atom": 109}]}, {"point": "saddle 1", "what": "Between the two ends of its descents, Si2–F9 forms and H26 moves from O11 to F8.", "unstable_mode_per_cm": "143i", "that_mode_mostly_changes": ["Si2–F9", "F8–H26"], "free_energy_at_25_C_kJ_per_mol": {"ωB97M-V": 61.5, "PBE0-D3(BJ)": 62.2, "r²SCAN-D4": 48.2, "LC-ωPBE-D3(BJ)": 68.7, "ωB97M-V in C-PCM": 58.3}, "energy_without_thermal_terms_by_ωB97M-V_kJ_per_mol": -19.5, "centre": "Si2", "centre's_charge": 1.81, "centre's_neighbours": [{"atoms": "Si2–O6", "group": "O(Si), which leaves", "length_ang": 1.67, "bond_order": 0.65, "charge": -1.03, "hydrogen_bonds_accepted": 0}, {"atoms": "Si2–O1", "group": "OH", "length_ang": 1.656, "bond_order": 0.72, "charge": -0.9, "hydrogen_bonds_accepted": 1, "angle_from_the_leaving_atom": 100}, {"atoms": "Si2–O3", "group": "OH", "length_ang": 1.658, "bond_order": 0.75, "charge": -0.91, "hydrogen_bonds_accepted": 0, "angle_from_the_leaving_atom": 97}, {"atoms": "Si2–C4", "group": "CH₂(Cl)", "length_ang": 1.892, "bond_order": 0.72, "charge": -0.69, "angle_from_the_leaving_atom": 103}, {"atoms": "Si2–F9", "group": "F", "length_ang": 2.229, "bond_order": 0.2, "charge": -0.69, "hydrogen_bonds_accepted": 1, "angle_from_the_leaving_atom": 175}], "other_changing_bonds": [{"atoms": "F8–H26", "length_ang": 1.164, "bond_order": 0.39}, {"atoms": "O11–H26", "length_ang": 1.186, "bond_order": 0.45}]}, {"point": "intermediate 1", "what": "an adduct", "molecules": "Si₂CH₇O₃ClF⁻ + HF + 3 H₂O", "free_energy_at_25_C_kJ_per_mol": {"ωB97M-V": 42.4, "PBE0-D3(BJ)": 44.3, "r²SCAN-D4": 33.4, "LC-ωPBE-D3(BJ)": 50.1, "ωB97M-V in C-PCM": 38.5}, "energy_without_thermal_terms_by_ωB97M-V_kJ_per_mol": -44.2, "centre": "Si2", "centre's_charge": 1.8, "centre's_neighbours": [{"atoms": "Si2–O6", "group": "O(Si), which leaves", "length_ang": 1.71, "bond_order": 0.59, "charge": -1.04, "hydrogen_bonds_accepted": 0}, {"atoms": "Si2–O1", "group": "OH", "length_ang": 1.7, "bond_order": 0.67, "charge": -0.87, "hydrogen_bonds_accepted": 1, "angle_from_the_leaving_atom": 92}, {"atoms": "Si2–O3", "group": "OH", "length_ang": 1.692, "bond_order": 0.68, "charge": -0.87, "hydrogen_bonds_accepted": 1, "angle_from_the_leaving_atom": 90}, {"atoms": "Si2–C4", "group": "CH₂(Cl)", "length_ang": 1.902, "bond_order": 0.71, "charge": -0.69, "angle_from_the_leaving_atom": 100}, {"atoms": "Si2–F9", "group": "F", "length_ang": 1.82, "bond_order": 0.41, "charge": -0.64, "hydrogen_bonds_accepted": 1, "angle_from_the_leaving_atom": 176}]}, {"point": "saddle 2", "what": "Between the two ends of its descents, Si2–O6 breaks and H20 moves from F9 to O6.", "unstable_mode_per_cm": "99i", "that_mode_mostly_changes": ["Si2–O6"], "free_energy_at_25_C_kJ_per_mol": {"ωB97M-V": 61.7, "PBE0-D3(BJ)": 66.0, "r²SCAN-D4": 55.5, "LC-ωPBE-D3(BJ)": 71.4, "ωB97M-V in C-PCM": 57.2}, "energy_without_thermal_terms_by_ωB97M-V_kJ_per_mol": -28.0, "centre": "Si2", "centre's_charge": 1.83, "centre's_neighbours": [{"atoms": "Si2–O6", "group": "OH(Si), which leaves", "length_ang": 2.196, "bond_order": 0.23, "charge": -0.89, "hydrogen_bonds_accepted": 0}, {"atoms": "Si2–O1", "group": "OH", "length_ang": 1.644, "bond_order": 0.77, "charge": -0.9, "hydrogen_bonds_accepted": 1, "angle_from_the_leaving_atom": 85}, {"atoms": "Si2–O3", "group": "OH", "length_ang": 1.663, "bond_order": 0.71, "charge": -0.87, "hydrogen_bonds_accepted": 1, "angle_from_the_leaving_atom": 80}, {"atoms": "Si2–C4", "group": "CH₂(Cl)", "length_ang": 1.88, "bond_order": 0.74, "charge": -0.68, "angle_from_the_leaving_atom": 86}, {"atoms": "Si2–F8", "group": "F", "length_ang": 1.666, "bond_order": 0.55, "charge": -0.63, "hydrogen_bonds_accepted": 0, "angle_from_the_leaving_atom": 176}], "other_changing_bonds": [{"atoms": "O6–H20", "length_ang": 1.033, "bond_order": 0.63}, {"atoms": "F9–H20", "length_ang": 1.425, "bond_order": 0.2}]}, {"point": "the products' complex", "molecules": "SiCH₄O₂ClF + SiH₄O + F⁻ + 3 H₂O", "free_energy_at_25_C_kJ_per_mol": {"ωB97M-V": 28.1, "PBE0-D3(BJ)": 21.7, "r²SCAN-D4": 13.3, "LC-ωPBE-D3(BJ)": 35.5, "ωB97M-V in C-PCM": 22.0}, "energy_without_thermal_terms_by_ωB97M-V_kJ_per_mol": -55.6, "centre": "Si2", "centre's_charge": 1.89, "centre's_neighbours": [{"atoms": "Si2–O6", "group": "OH(Si), which leaves", "length_ang": 3.555, "bond_order": 0, "charge": -0.91, "hydrogen_bonds_accepted": 1}, {"atoms": "Si2–O1", "group": "OH", "length_ang": 1.616, "bond_order": 0.82, "charge": -0.94, "hydrogen_bonds_accepted": 0}, {"atoms": "Si2–O3", "group": "OH", "length_ang": 1.629, "bond_order": 0.78, "charge": -0.91, "hydrogen_bonds_accepted": 1}, {"atoms": "Si2–C4", "group": "CH₂(Cl)", "length_ang": 1.865, "bond_order": 0.75, "charge": -0.71}, {"atoms": "Si2–F8", "group": "F", "length_ang": 1.618, "bond_order": 0.62, "charge": -0.59, "hydrogen_bonds_accepted": 0}]}], "barrier": {"at_25_C_kJ_per_mol": {"ωB97M-V": 61.7, "PBE0-D3(BJ)": 66.0, "r²SCAN-D4": 55.5, "LC-ωPBE-D3(BJ)": 71.4, "ωB97M-V in C-PCM": 58.3}, "range_over_the_methods_kJ_per_mol": 15.9, "that_range_as_percent_of_ωB97M-V's_barrier": 26, "by_ωB97M-V_it_runs": "from the separate reactants to saddle 2", "its_parts_by_ωB97M-V_kJ_per_mol": {"energy_in_a_vacuum": -90.4, "the_continuum": 62.3, "zero_point_energy": 21.1, "thermal_enthalpy": -9.0, "minus_T_times_entropy": 77.6}, "the_same_rise_by_the_structures'_B3LYP-D4_kJ_per_mol": 73.8}, "rates": [{"celsius": 25, "barrier_by_ωB97M-V_kJ_per_mol": 61.7, "log10_of_the_rate_per_second_with_1_mol_per_L_of_etchant": {"ωB97M-V": 2.0, "PBE0-D3(BJ)": 1.2, "r²SCAN-D4": 3.1, "LC-ωPBE-D3(BJ)": 0.3, "ωB97M-V in C-PCM": 2.6}, "log10_of_the_dilute_rate_constant_from_the_separate_reactants_by_ωB97M-V_L_per_mol_s": 2.0}, {"celsius": 80, "barrier_by_ωB97M-V_kJ_per_mol": 75.1, "log10_of_the_rate_per_second_with_1_mol_per_L_of_etchant": {"ωB97M-V": 1.8, "PBE0-D3(BJ)": 1.1, "r²SCAN-D4": 2.7, "LC-ωPBE-D3(BJ)": 0.3, "ωB97M-V in C-PCM": 2.3}}], "net_reaction": {"about": "That bond's reaction with the neutral reagent, between separate molecules in the continuum with no explicit water, each at 1 mol/L but for water, which is pure. Against eight measured equilibria, ωB97M-V's net reactions are 28 kJ/mol (109%) too favourable for the four in which HF replaces a borate's OH, and 6 (47%) off on average for the rest. Against the NBS tables (Wagman et al., J. Phys. Chem. Ref. Data 11, Suppl. 2, 1982), ωB97M-V in SMD hydrates a lone HF 14 kJ/mol (43%) too weakly, and a water 4 kJ/mol (16%) too strongly, which by itself makes the side with HF too high.", "smiles": "F + O[Si](O)(CCl)O[SiH3] >> O[SiH3] + O[Si](O)(F)CCl", "free_energy_at_25_C_kJ_per_mol": {"ωB97M-V": -27.4, "PBE0-D3(BJ)": -25.1, "r²SCAN-D4": -29.7, "LC-ωPBE-D3(BJ)": -24.0, "CCSD(T)": -24.9, "ωB97M-V in C-PCM": -24.3}, "energy_without_thermal_terms_by_ωB97M-V_kJ_per_mol": -21.0}, "other_saddles_or_held_points": {"about": "These are the structures' own B3LYP-D4 energies, with no thermal terms, above the reactants' complex. None is on the paths above.", "list": [{"between": ["the products' complex", "an adduct"], "is_a_saddle": true, "energy_kJ_per_mol": 45.4, "changing_bonds_ang": ["Si–O 2.30"]}]}, "starts_in_the_search": 9641, "series": ["Si(OH)₂R–OSiH₃, in which what changes is the group R on the centre", "Si(CH₂Cl)(OH)₂–OSiH₃ with each etchant"], "structures_ang": {"the separate cluster": ["O 0.907 -0.767 2.161", "Si 0.746 -0.020 0.715", "O 1.870 1.166 0.806", "C 1.090 -1.209 -0.687", "Cl 0.921 -0.357 -2.291", "O -0.747 0.593 0.526", "Si -2.075 0.906 -0.398", "H 0.304 -1.491 2.392", "H 1.916 1.835 0.107", "H 2.110 -1.614 -0.648", "H 0.378 -2.046 -0.699", "H -2.448 -0.300 -1.175", "H -3.182 1.275 0.514", "H -1.789 2.029 -1.321"], "the reactants' complex": ["O -0.180 1.205 0.583", "Si -1.131 -0.124 0.723", "O -1.916 -0.482 -0.653", "C -2.454 0.105 2.028", "Cl -1.708 0.315 3.678", "O -0.141 -1.337 1.180", "Si 1.044 -1.917 2.160", "F -0.344 2.325 -3.109", "F -0.856 3.084 -1.010", "O -0.501 -0.373 -2.879", "O 2.447 0.677 -0.033", "O 1.914 -1.265 -1.890", "H -0.475 1.962 -0.006", "H -1.406 -0.460 -1.520", "H -3.066 0.998 1.843", "H -3.119 -0.767 2.093", "H 0.447 -2.839 3.155", "H 1.731 -0.808 2.863", "H 2.019 -2.658 1.326", "H -0.591 2.700 -2.111", "H -0.396 0.595 -3.023", "H 0.384 -0.691 -2.573", "H 1.530 0.954 0.203", "H 2.854 1.460 -0.433", "H 2.150 -0.583 -1.211", "H 1.762 -2.077 -1.384"], "saddle 1": ["O -0.561 0.841 -0.010", "Si 0.533 0.442 -1.187", "O 0.005 0.354 -2.756", "C 1.890 -0.759 -0.643", "Cl 3.436 0.018 -0.056", "O 1.344 1.895 -1.324", "Si 1.871 3.154 -0.428", "F -3.151 -2.317 1.437", "F -0.516 -1.525 -1.185", "O -3.145 0.011 0.123", "O -0.831 -2.442 1.098", "O 0.095 -0.283 2.442", "H -1.461 0.425 -0.009", "H -0.481 -0.473 -2.900", "H 2.180 -1.412 -1.477", "H 1.554 -1.392 0.183", "H 1.816 2.863 1.027", "H 3.268 3.483 -0.804", "H 1.024 4.348 -0.694", "H 1.053 -0.249 2.587", "H -3.234 -0.854 0.593", "H -3.512 -0.146 -0.760", "H -0.429 -1.740 1.679", "H -0.689 -2.096 0.139", "H -0.061 0.260 1.634", "H -2.000 -2.406 1.290"], "intermediate 1": ["O 0.201 -0.566 -1.188", "Si -0.443 -0.964 0.334", "O -1.004 0.257 1.363", "C -0.873 -2.779 0.704", "Cl 0.346 -3.788 1.608", "O 1.101 -0.877 1.066", "Si 2.643 -1.245 0.713", "F -0.908 3.026 -2.224", "F -2.081 -0.938 -0.457", "O -3.080 1.376 -1.568", "O 1.021 2.035 -1.217", "O 0.641 2.440 1.428", "H -0.458 -0.576 -1.898", "H -1.927 0.505 1.207", "H -1.796 -2.828 1.298", "H -1.060 -3.315 -0.236", "H 3.335 -1.713 1.942", "H 3.370 -0.044 0.215", "H 2.764 -2.304 -0.323", "H 0.053 1.648 1.511", "H -2.706 0.555 -1.188", "H -2.306 1.930 -1.788", "H -0.056 2.607 -1.785", "H 0.830 1.062 -1.249", "H 1.415 2.240 1.976", "H 0.981 2.258 -0.247"], "saddle 2": ["O 1.485 0.682 0.558", "Si 1.205 -0.040 -0.892", "O 0.239 -1.392 -0.966", "C 1.445 0.997 -2.442", "Cl 1.444 -0.061 -3.926", "O -0.776 0.896 -0.752", "Si -2.190 0.315 -1.409", "F 2.662 -0.847 -0.949", "F -0.484 2.181 1.296", "O -2.009 0.367 2.575", "O -0.756 -1.994 1.664", "O 1.763 -1.186 2.621", "H 0.802 1.303 0.937", "H 0.711 -2.209 -1.189", "H 0.675 1.756 -2.602", "H 2.430 1.483 -2.415", "H -3.192 1.409 -1.377", "H -2.722 -0.844 -0.657", "H -1.908 -0.071 -2.808", "H -0.795 1.512 0.077", "H -1.458 1.069 2.160", "H -1.616 -0.471 2.245", "H 0.105 -1.815 2.104", "H -0.558 -1.840 0.718", "H 1.735 -0.734 3.477", "H 1.763 -0.465 1.952"], "the products' complex": ["O 0.068 -2.337 0.617", "Si 1.354 -1.749 -0.165", "O 1.477 -0.125 -0.108", "C 1.336 -2.452 -1.892", "Cl 2.766 -1.906 -2.872", "O -0.701 1.025 -1.012", "Si -1.276 0.977 -2.559", "F 2.713 -2.260 0.550", "F -2.185 1.114 0.963", "O -1.034 -0.762 2.394", "O 1.246 0.924 2.592", "O -0.710 2.865 2.238", "H -0.389 -1.766 1.318", "H 0.688 0.379 -0.468", "H 1.355 -3.551 -1.879", "H 0.437 -2.132 -2.435", "H -0.127 0.646 -3.434", "H -1.844 2.290 -2.963", "H -2.331 -0.058 -2.707", "H -1.320 2.259 1.737", "H -0.236 -0.257 2.669", "H -1.546 -0.094 1.862", "H 0.639 1.693 2.471", "H 1.456 0.638 1.681", "H -1.349 1.065 -0.213", "H -0.488 3.574 1.615"]}, "run_times": ["search by a learned potential (OrbMol-v2) plus a model of solvation (26 atoms): 900 s on 32 vCPUs (Intel Xeon).", "convergence of saddles, with the descents to their ends, by B3LYP-D4 in C-PCM water, in PySCF, 4 runs (26 atoms): 449 to 1,759 s each on 8 vCPUs (AMD EPYC, Intel Xeon).", "relaxation of the lowest candidates by B3LYP-D4 in C-PCM water, in PySCF, 3 runs (26 atoms): 407 to 468 s each on 8 vCPUs (AMD EPYC).", "vibrations by B3LYP-D4 in C-PCM water, in PySCF, 6 runs (14 to 26 atoms): 149 to 1,452 s each on 16 vCPUs (AMD EPYC, Intel Xeon).", "def2-TZVPD single points in PySCF, in four functionals in SMD water, and in ωB97M-V also in C-PCM and a vacuum, 11 runs (2 to 26 atoms): 11 to 1,968 s each on 4 vCPUs (AMD EPYC, Intel Xeon).", "search by a learned potential (OrbMol-v2) plus a model of solvation, 2 runs (12 to 14 atoms): 122 to 333 s each on 16 vCPUs (AMD EPYC).", "relaxation of the lowest candidates by B3LYP-D4 in C-PCM water, in PySCF, 5 runs (2 to 14 atoms): 12 to 190 s each on 4 vCPUs (AMD EPYC).", "vibrations by B3LYP-D4 in C-PCM water, in PySCF, 4 runs (2 to 12 atoms): 7 to 189 s each on 4 vCPUs (AMD EPYC).", "search by a learned potential (OrbMol-v2) plus a model of solvation, 3 runs (2 to 10 atoms): 11 to 107 s each on 4 vCPUs (AMD EPYC)."]}